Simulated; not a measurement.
{"film": "amorphous In–Ga–Zn oxide (In:Ga:Zn = 3:1:2)", "defect": "an oxygen vacancy", "method": "Plane-wave PAW DFT in VASP 6.6.1, with the potentials In_d, Ga_d_GW, Zn, O and H, at 450 eV, in a periodic amorphous cell of about 72 metal atoms, made self-consistent at the one k-point (¼, ¼, ¼). Each run begins with a rough one in PBEsol, which in a charged cell gives a BRMIX warning, as it starts from neutral atoms. Every run is a single point at a structure that r²SCAN relaxed in our DFT code, in a cell that a learned potential had quenched. A defect's structure is a minimum from a search about one site. It needn't be the lowest there, nor its charge the stable one. The cell has one defect for about 100 O, and a uniform background cancels any charge. Its O are matched to the perfect film's by the least movement, which also names any vacant site, and a distance from the defect is from the nearest of that site and its H. The O K edge is the absorption of X-rays by one O's 1s electron, in the dipole approximation, as the mean of three polarisations. The cell is made self-consistent, without spin, with a whole 1s electron or half of one taken from that O and from the cell, in the meta-GGA r²SCAN or LAK. With that density held, the empty levels are found at four special k-points. A line's energy is its level, plus the cost in total energy of the whole hole in the same functional, plus one constant for each method, which puts crystalline ZnO's highest peak at 537.6 eV, the median of seven published spectra, which span 1.1 eV. Lines are Gaussians, 1 eV wide at half height, and there are no vibrations or excitations of a second electron. Everything is for 528 to 548 eV. The edge is where the cross-section first reaches 0.25 Mb, the mean energy is weighted by it, and a peak is a maximum that stands out by 3% of the highest. An initial-state shift is the depth of r²SCAN's 1s level with no hole, less the mean in the perfect cell. For that, the levels of the half of the atoms that lie furthest from the defect are aligned with the perfect cell's. The O is the hydroxyl's, or at a vacancy the one within 4 Å whose level the vacancy changes most, up or down. It's compared with the O at the same site of the perfect film. A film's spectrum would be the mean over all its O. In, Ga and Zn count as bonded to O within 2.65, 2.35 and 2.5 Å, and to H within 2.45, 2.2 and 2.25, and H to O within 1.3.", "film's_making": "The film is modelled by 7 cubic, periodic and stoichiometric cells of 168 atoms, with no surface and no hydrogen of their own. A learned potential cooled each from a melt, at 10 K/ps from 1,900 to 700 K, at no pressure. 1 more of this film's cells was dropped for beginning to crystallise. r²SCAN relaxed the cells to zero pressure, though a cube keeps a shear stress of about 1 GPa, and aged them: it put a vacancy (neutral, and +2) or a proton at each O, or a hydride beside each metal atom, relaxed, undid that and relaxed again, and kept any form that was over 0.04 eV lower with no O–O or metal–metal bond. A wider search can still find lower ones. A sputtered or ALD film isn't made so, and its structure may differ.", "known_errors": "At three sites in r²SCAN with a whole hole, a 3×3×3 mesh in place of the four k-points changed the cross-section by 1% on average, and moved the edge and peaks by at most 0.1 eV, though a faint peak can come or go. No larger cell was tried, and no second code has repeated a spectrum.", "lab_check": "Six measured peaks of crystalline β-Ga₂O₃, In₂O₃ and Mg(OH)₂ were compared with our nearest ones. On the scale that we had fixed beforehand, from the highest peaks of ZnO and MgO, r²SCAN's with a whole hole were 1.0 eV off on average, or 30% of the peaks' spacing, which misses our bar of 15%. That matched different peaks of MgO, so after seeing the spectra we set the scale here on ZnO alone. On it the miss is 0.5 eV (15%) with a whole hole in either functional, which is no fresh test. Half a hole does as well on the oxides, but gives no separate first peak in the hydroxide. The heights weren't checked, and we found no measured spectrum of a film like these or of a defect.", "series": "O K edges: oxygen vacancies in amorphous In–Ga–Zn oxide (In:Ga:Zn = 3:1:2)", "cell": {"name": "cell 3, site 78", "atoms_with_no_defect": "In36 Ga12 Zn24 O96", "side_Å": 13.04, "film's_density_g/cm³": 6.19}, "charge": "0", "metals_about_the_vacant_site_in_the_perfect_film": "In2GaZn", "atoms_within_4_Å_of_the_defect_or_described_below,_by_their_numbers_in_this_cell,_xyz_in_Å": "the vacant site: 0.00 0.00 0.00; Ga 41: 1.46 -0.08 -0.03; In 32: -1.12 1.47 -0.58; Zn 53: -0.43 -0.70 1.87; O 109: 1.16 -1.82 0.62; In 7: -0.64 -2.46 -0.55; O 87: -1.89 -1.61 0.89; O 98: 0.08 1.06 2.64; O 127: 0.59 2.16 -1.81; O 103: 2.43 0.88 1.35; Ga 46: 1.14 2.35 1.55; O 86: -2.56 1.31 1.06; O 141: -2.60 -0.11 -1.63; O 130: 2.81 0.02 -1.36; O 90: 0.37 -2.08 -2.30; O 145: -0.36 3.16 0.66; Zn 63: -3.54 -0.31 0.16; Zn 49: -1.70 1.95 2.71; Zn 65: 1.92 -1.22 -3.00; O 121: 0.00 -1.64 3.55; O 73: 2.27 3.21 0.07; Zn 58: 3.29 1.96 -1.00; O 115: -2.15 2.72 -1.98", "about_this_form": ["In r²SCAN this form's highest filled level lies 0.3 to 0.7 eV under the conduction edge. ", "The perfect film here is a lower form of the cell, to which the search for this defect led."], "O": "atom 109", "is": "the most changed O within 4 Å", "neighbours_(and_how_many_O_each_metal_has)": "Ga at 1.88 Å (3 O), Zn at 1.96 Å (4 O), In at 2.24 Å (5 O), Zn at 2.31 Å (4 O)", "from_the_defect_Å": 2.24, "in_the_perfect_film": "Ga at 1.81 Å (4 O), Zn at 1.87 Å (4 O), In at 2.27 Å (6 O)", "moved_from_there_Å": 0.38, "initial-state_shift_in_r²SCAN_eV": 0.32, "of_which_the_change_from_the_perfect_film_eV": 0.57, "absorption_in_the_perfect_film": {"cross-section_in_Mb_at_every_0.5_eV_from_528_eV": {"r²SCAN, whole hole": "0.00 0.00 0.00 0.00 0.00 0.01 0.05 0.15 0.30 0.52 0.75 0.91 0.86 0.81 0.81 0.81 0.81 0.81 0.77 0.70 0.60 0.52 0.44 0.41 0.43 0.45 0.49 0.49 0.49 0.48 0.48 0.51 0.54 0.51 0.44 0.41 0.40 0.40 0.42 0.41 0.36", "r²SCAN, half a hole": "0.00 0.00 0.00 0.00 0.01 0.04 0.10 0.18 0.29 0.45 0.70 0.84 0.80 0.80 0.86 0.90 0.97 1.03 1.00 0.88 0.75 0.64 0.56 0.53 0.52 0.55 0.56 0.55 0.54 0.54 0.57 0.61 0.64 0.58 0.53 0.51 0.50 0.51 0.51 0.44 0.39", "LAK, whole hole": "0.00 0.00 0.00 0.00 0.00 0.02 0.07 0.18 0.35 0.55 0.76 0.90 0.83 0.78 0.77 0.76 0.77 0.77 0.73 0.67 0.58 0.49 0.42 0.40 0.42 0.44 0.47 0.49 0.48 0.48 0.48 0.49 0.50 0.48 0.42 0.40 0.39 0.40 0.42 0.41 0.35"}, "peaks_in_eV_(and_Mb)": {"r²SCAN, whole hole": "533.6 (0.92), 544.1 (0.54)", "r²SCAN, half a hole": "533.5 (0.84), 536.6 (1.04), 543.9 (0.64)", "LAK, whole hole": "533.5 (0.90), 544.0 (0.50)"}, "edge_eV": {"r²SCAN, whole hole": 531.85, "r²SCAN, half a hole": 531.84, "LAK, whole hole": 531.73}, "mean_energy_eV": {"r²SCAN, whole hole": 538.87, "r²SCAN, half a hole": 539.1, "LAK, whole hole": 538.81}}, "absorption_with_the_defect": {"cross-section_in_Mb_at_every_0.5_eV_from_528_eV": {"r²SCAN, whole hole": "0.00 0.00 0.00 0.00 0.01 0.04 0.10 0.19 0.36 0.58 0.85 1.02 0.87 0.68 0.62 0.66 0.77 0.90 1.00 1.00 0.81 0.57 0.50 0.52 0.52 0.49 0.42 0.38 0.36 0.35 0.36 0.41 0.46 0.42 0.34 0.32 0.36 0.37 0.35 0.35 0.35", "r²SCAN, half a hole": "0.00 0.00 0.00 0.01 0.05 0.10 0.16 0.27 0.41 0.59 0.86 1.02 0.90 0.76 0.70 0.72 0.82 1.00 1.22 1.25 0.96 0.75 0.72 0.71 0.68 0.59 0.50 0.45 0.44 0.43 0.47 0.53 0.53 0.45 0.40 0.43 0.44 0.42 0.41 0.40 0.38", "LAK, whole hole": "0.00 0.00 0.00 0.00 0.01 0.05 0.12 0.23 0.41 0.63 0.90 0.95 0.75 0.64 0.62 0.65 0.76 0.88 0.97 0.94 0.74 0.53 0.48 0.51 0.50 0.47 0.41 0.37 0.36 0.35 0.36 0.40 0.43 0.39 0.33 0.33 0.36 0.36 0.35 0.35 0.34"}, "peaks_in_eV_(and_Mb)": {"r²SCAN, whole hole": "533.5 (1.02), 537.2 (1.02), 544.0 (0.46)", "r²SCAN, half a hole": "533.5 (1.02), 537.3 (1.28), 543.7 (0.55)", "LAK, whole hole": "533.3 (0.98), 537.2 (0.97), 544.0 (0.43)"}, "edge_eV": {"r²SCAN, whole hole": 531.7, "r²SCAN, half a hole": 531.41, "LAK, whole hole": 531.57}, "mean_energy_eV": {"r²SCAN, whole hole": 538.44, "r²SCAN, half a hole": 538.54, "LAK, whole hole": 538.38}}, "change_from_the_perfect_film_eV": {"edge": {"r²SCAN, whole hole": -0.15, "r²SCAN, half a hole": -0.43, "LAK, whole hole": -0.15}, "mean energy": {"r²SCAN, whole hole": -0.43, "r²SCAN, half a hole": -0.55, "LAK, whole hole": -0.43}}, "run_times": ["r²SCAN ground state, with core levels and field gradients, in VASP, 2 runs (167 to 168 atoms): 439 to 640 s each on 16 vCPUs (AMD EPYC).", "r²SCAN single point with a core hole, and its absorption at that density, in VASP, 2 runs (167 to 168 atoms): 2,629 to 2,897 s each on 16 vCPUs (AMD EPYC, Intel Xeon).", "r²SCAN single point with half a core hole, and its absorption at that density, in VASP, 2 runs (167 to 168 atoms): 2,021 to 3,540 s each on 16 vCPUs (AMD EPYC).", "LAK single point with a core hole, and its absorption at that density, in VASP, 2 runs (167 to 168 atoms): 2,322 to 2,798 s each on 16 vCPUs (AMD EPYC, Intel Xeon).", "LAK ground state, with core levels and field gradients, in VASP, 2 runs (167 to 168 atoms): 1,142 to 1,396 s each on 16 vCPUs (AMD EPYC, Intel Xeon)."]}